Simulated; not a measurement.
{"formula": "NbW2Mo8", "space_group": "C2/m", "property": "orbital make-up of the electronic states", "method": {"name": "r²SCAN, with Löwdin's projections of the states", "program": "our DFT code", "known_error": "In our tests on 61 crystals, our DFT code and VASP agreed within 0.05 eV on a centre and 1 point on a share nine times in ten, but another choice of orbitals often changes a share by 10 to 60% of itself, and typically moves a centre by 0.1 eV, or by 0.3 for an early metal's d and 0.7 for a metal's p."}, "notes": ["Our DFT code projects the states on free atoms' orbitals, made orthogonal by Löwdin's method, and our own script averages over energy, so counts and shares are approximate.", "A shell's centre is the mean energy of the middle 80% of its filled states, over all its element's atoms, and its marks are the means around their 10% and 90% points. Its count includes its share of the bonds, so a formally empty shell has one too.", "Energies are from the Fermi level, and states are counted down to −17 eV. A shell may have gaps between its marks, so its centre is a mean and needn't be a level. Weight in a distant band can pull a mark far out, and the centre too.", "Densities of states are of both spins, and are converged to about 5%, except beside narrow peaks and in dips. Those at the Fermi level are averaged over about 0.1 eV, so beside a steep edge they take in its tail.", "The rest of the states lies in shells that aren't named, such as most elements' outer s, or in no orbital, as between the atoms. Most metals' empty p shells aren't projected on, so their neighbours' counts and shares take in part of that weight.", "These states are calculated without spin–orbit coupling, which would split W 5d."], "values": {"filled_shells": {"Nb 4d": {"electrons_per_atom": 4.2, "centre_eV": -2.67, "lower_mark_eV": -4.7, "upper_mark_eV": -1.0}, "W 5d": {"electrons_per_atom": 4.8, "centre_eV": -3.01, "lower_mark_eV": -4.8, "upper_mark_eV": -1.1}, "Mo 4d": {"electrons_per_atom": 5.2, "centre_eV": -2.86, "lower_mark_eV": -4.7, "upper_mark_eV": -1.1}}, "states_at_the_fermi_level_per_eV_per_atom": 0.46, "mean_states_per_eV_per_atom_in_ranges_from_the_fermi_level": {"−1.5 to 0 eV": 0.65, "−0.3 to 0 eV": 0.45, "0 to 0.3 eV": 0.51, "0 to 1.5 eV": 0.81}, "shares_at_the_fermi_level_percent": {"Mo 4d": 65, "W 5d": 13, "Nb 4d": 7, "the rest": 15}, "states_at_the_fermi_level_per_eV_per_atom_of_its_element": {"Nb 4d": 0.35, "W 5d": 0.34, "Mo 4d": 0.41}}, "structure": {"cell": {"a": 13.054, "b": 4.479, "c": 6.897, "beta": 120.03}, "sites": [["Nb", "2a", 0, 0, 0], ["W", "4i", 0.2722, 0, 0.364], ["Mo", "4i", 0.091, 0, 0.4557], ["Mo", "4i", 0.1829, 0, 0.9075], ["Mo", "4i", 0.3621, 0, 0.8171], ["Mo", "4i", 0.4549, 0, 0.2743]], "relaxed_in": "r²SCAN", "starting_structure": "a calculated one from the Alexandria database"}, "ground_state": {"method": "r²SCAN", "program": "our DFT code", "energy_above_hull_meV_per_atom": 4, "magnetic_order": "none"}, "notes_on_the_results": {"notes": ["Within 1.5 eV of the Fermi level the density of states, per eV and atom and averaged over about 0.1 eV, is highest (1.50) at the lower end of that range. Within 1.5 eV of the Fermi level it is lowest (0.45) at −0.05 eV."]}, "run_times": {"this_property": ["Our DFT code, r²SCAN single point with density of states (11 atoms, 486 k-points, 2,816-point k-mesh for the density of states): 73 s on 16 vCPUs (AMD EPYC)."]}}